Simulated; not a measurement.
{"formula": "Ba2Au4Ga3Sn", "space_group": "P-4m2", "property": "Bader charges", "method": {"name": "r²SCAN, with Bader's analysis of the density", "program": "our DFT code", "known_error": "In our tests on over 100 crystals, our DFT code's and VASP's mean charges of an element differed by 0.01 e in the median, and by about 0.3 e at most, in perchlorates, where our DFT code's match a calculation with all the electrons."}, "notes": ["Sites are numbered by element in the order of the structure's list, and are given only where an element's atoms differ by 0.05 e or more.", "A Bader charge is not an oxidation state: in a salt it's usually smaller, and in an alloy it also counts how the atoms share the space.", "Our own script averages the atoms' charges, and gives any maximum of the density on a bond between two like atoms of a non-metal or metalloid to those atoms.", "Electrons between the atoms, as in an electride, count as an atom's unless the density has a maximum there.", "The values leave out spin–orbit coupling."], "structure": {"cell": {"a": 4.735, "c": 10.565}, "sites": [["Ba", "2g", 0, 0.5, 0.245], ["Au", "1a", 0, 0, 0], ["Au", "1b", 0.5, 0.5, 0], ["Au", "2g", 0, 0.5, 0.6382], ["Ga", "1c", 0.5, 0.5, 0.5], ["Ga", "2g", 0, 0.5, 0.8868], ["Sn", "1d", 0, 0, 0.5]], "relaxed_in": "r²SCAN", "starting_structure": "a calculated one from the Alexandria database"}, "values": {"mean_charges_e": {"Ba": 1.32, "Au": -0.98, "Ga": 0.33, "Sn": 0.29}, "charges_of_unlike_sites_e": {"Au1": -0.84, "Au2": -0.84, "Au3": -1.12, "Ga1": 0.22, "Ga2": 0.38}, "mean_basin_volumes_Å3": {"Ba": 25.7, "Au": 27.3, "Ga": 17.7, "Sn": 23.4}}, "ground_state": {"method": "r²SCAN", "program": "our DFT code", "energy_above_hull_meV_per_atom": 3, "magnetic_order": "none"}, "run_times": {"this_property": ["Our DFT code, r²SCAN single point with Bader charges (10 atoms, 384 k-points): 48 s on 4 vCPUs (AMD EPYC)."]}}